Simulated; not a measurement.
{"material": "amorphous Co₆₆B₂₈W₆", "nominal_atomic_percent": {"B": 28.0, "Co": 66.0, "W": 6.0}, "how_its_cells_were_made": "The learned potential PET-OMat-S 1.0 cooled 4 melts of about 100 atoms (starting temperature 2400 to 2900 K) at 65 to 80 K/ps, with its pressure corrected to DFT's, to 45% of their starting temperature, and then to 300 K in a few ps. VASP, in r²SCAN at one k-point, with collinear spin from a ferromagnetic start, then relaxed each glass's atoms and volume at 0 K. So fast a quench leaves more disorder than a real glass has, and the composition may really crystallise or unmix.", "cell": "Number 2 of 4. One cell's values scatter about the glass's.", "atoms_in_the_cell": {"B": 28, "Co": 66, "W": 6}, "structure": {"method": "A learned potential's quench, relaxed in r²SCAN by VASP.", "cubic_cell_side_angstrom": 9.847, "positions_angstrom": {"B": [[7.17, 6.93, 2.98], [5.05, 9.83, 3.81], [4.84, 9.59, 8.71], [1.74, 0.09, 9.55], [2.23, 6.9, 7.75], [5.0, 1.88, 1.9], [8.25, 4.86, 0.77], [1.83, 6.52, 3.75], [5.89, 1.75, 8.8], [7.56, 9.64, 1.43], [4.81, 8.97, 6.9], [8.17, 0.99, 4.37], [6.24, 4.7, 4.66], [1.81, 3.1, 9.29], [8.08, 2.52, 3.22], [8.03, 6.4, 6.84], [3.4, 1.79, 5.74], [8.8, 2.71, 7.94], [3.32, 7.84, 6.59], [9.75, 5.0, 1.68], [5.29, 6.01, 5.52], [8.37, 3.36, 6.33], [7.95, 7.97, 8.01], [9.72, 8.63, 2.67], [9.3, 1.71, 0.76], [4.65, 7.01, 0.64], [4.0, 8.49, 3.63], [9.15, 7.8, 9.3]], "Co": [[6.57, 1.08, 2.93], [9.08, 5.02, 5.45], [0.07, 3.05, 2.29], [3.6, 8.89, 0.35], [7.72, 6.27, 9.04], [2.8, 2.97, 7.29], [2.78, 6.39, 0.04], [0.09, 9.73, 4.55], [9.08, 0.81, 2.51], [3.91, 5.56, 7.06], [7.58, 2.72, 1.32], [6.67, 4.81, 6.68], [3.2, 4.89, 3.56], [3.72, 0.33, 2.28], [6.73, 9.69, 7.86], [4.26, 5.08, 1.51], [3.26, 2.91, 2.16], [4.6, 1.17, 7.23], [5.34, 6.08, 3.46], [7.22, 3.88, 9.07], [1.64, 9.25, 1.65], [4.52, 3.82, 5.46], [0.08, 5.97, 9.8], [5.05, 3.51, 7.88], [7.26, 6.51, 4.94], [1.43, 1.69, 1.0], [0.08, 6.88, 7.43], [9.61, 7.13, 4.13], [1.77, 4.49, 1.17], [0.93, 6.92, 1.94], [6.23, 8.03, 9.56], [9.65, 3.46, 9.72], [9.64, 9.31, 7.88], [1.33, 8.02, 9.27], [5.71, 3.61, 2.89], [6.48, 5.84, 1.25], [4.4, 1.91, 4.03], [5.85, 0.6, 0.57], [1.54, 4.94, 8.29], [6.16, 7.26, 7.12], [0.76, 1.54, 8.43], [1.47, 1.02, 6.09], [9.66, 2.55, 4.55], [1.78, 1.28, 3.43], [2.19, 3.13, 4.78], [6.86, 2.32, 7.19], [3.61, 9.6, 5.36], [7.06, 2.89, 4.86], [1.4, 8.24, 6.05], [1.9, 8.54, 3.76], [8.05, 1.34, 9.13], [0.75, 4.88, 3.55], [2.67, 9.56, 7.8], [5.36, 5.62, 9.01], [5.62, 8.13, 4.89], [3.35, 7.14, 2.31], [8.33, 7.57, 1.39], [4.16, 7.63, 8.34], [7.8, 8.82, 3.51], [8.81, 1.23, 6.41], [5.37, 3.19, 0.48], [3.5, 6.95, 4.85], [9.49, 9.54, 0.46], [9.01, 4.75, 7.77], [3.48, 4.19, 9.36], [0.59, 3.24, 6.68]], "W": [[8.03, 4.87, 3.08], [5.71, 8.38, 2.12], [8.25, 8.58, 5.93], [3.56, 1.6, 9.54], [1.66, 5.49, 5.84], [6.29, 0.56, 5.52]]}}, "density": {"method": "The volume that VASP's r²SCAN gave after the learned potential's quench.", "known_error": "Against 31 measured amorphous metals it was 3% high on average, and its root-mean-square error in a change was 9%.", "g_per_cm3": 9.21}}